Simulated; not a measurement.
{"formula": "Rh2FeSb", "space_group": "I4/mmm", "property": "magnetic ground state among collinear orders", "method": {"name": "r²SCAN", "program": "dft", "known_error": "On metals of V to Ni other than oxides and halides in our tests, it told rightly whether a magnet has a net moment or is an antiferromagnet in 82 of 96, made strong magnets' net moments 14% too large on average, and gave moments to 13 of 22 that have no magnetic order. Its competing phases and elements may have used any of our builds. Put on one zero, their energies agreed within 0.13 meV per atom in nine of ten, but about one magnetic run in fifty ended in another state."}, "notes": ["The moments are spins alone, and a site's is that within a sphere whose radius is about 0.4 of its atom's shortest bond.", "The values with spin–orbit coupling rest on a further run, with no atom moved and the spins started along c. All the others leave it out.", "Moments that are too large can reverse the polarisation's sign, as they do in iron.", "r²SCAN puts the magnetic metals Cr, Fe and Co too low in energy beside many of their compounds, so one that has been made can seem unstable, most of all where that element is among its competing phases.", "In our tests r²SCAN made most magnetic metals' net moments too large, a few by over half. A weak moment can be several times too large, and even a large one may not be real."], "caution": "Some of these results are doubtful; see the notes after them.", "values": {"magnetic_order": "ferromagnetic", "kind_of_order_is_decided_in_this_method": true, "net_moment_μB_per_formula_unit": 3.59, "magnetisation_T": 0.7, "site_moments_μB": {"Rh": 0.25, "Fe": 3.21}, "spin_polarisation_at_fermi_level_percent": -36, "with_spin_orbit": {"sizes_of_spin_moments_μB": {"Rh": 0.25, "Fe": 3.21}, "net_spin_moment_μB_per_formula_unit": 3.6}, "without_it_on_the_same_k_points": {"sizes_of_spin_moments_μB": {"Rh": 0.25, "Fe": 3.21}, "net_spin_moment_μB_per_formula_unit": 3.6}, "list_of_orders": [{"order": "parallel spins", "energy_meV_per_magnetic_atom": 0}, {"order": "spins opposed in all of the Fe–Fe pairs at 4.03 Å, half at 4.64 Å and none at 7.32 Å", "energy_meV_per_magnetic_atom": 65}, {"order": "spins opposed in half of the Fe–Fe pairs at 4.03 Å, 1/4 at 4.64 Å and none at 7.32 Å", "energy_meV_per_magnetic_atom": 74}, {"order": "spins opposed in all of the Fe–Fe pairs at 4.03 Å, half at 4.64 Å and all at 7.32 Å", "energy_meV_per_magnetic_atom": 81}]}, "measured": ["Measured on Rh2FeSb (phase not stated): saturation moment per atom 0.7 μB (77 K, in 7 kOe)."], "structure": {"cell": {"a": 4.029, "c": 7.327}, "sites": [["Rh", "4d", 0, 0.5, 0.25], ["Fe", "2a", 0, 0, 0], ["Sb", "2b", 0, 0, 0.5]], "relaxed_in": "r²SCAN", "starting_structure": "a calculated one from the Materials Cloud three-dimensional crystals database, as copied in the data set Massive Atomic Diversity"}, "ground_state": {"method": "r²SCAN", "program": "dft", "energy_above_hull_meV_per_atom": 115}, "notes_on_the_results": {"notes": ["By their coarse meshes of k-points, the list's energies can be several meV off.", "The polarisation is averaged over about 0.1 eV, and is negative since it favours the minority spin.", "This is the lowest state found from eight collinear starts. The list's distances and energies, per Fe, are from rougher runs with fewer k-points, on the structure relaxed from parallel spins. With the two compared states relaxed and with the full k-points, the best other state lies 41 meV per Fe higher. The list leaves out further states, from +87 up.", "The best other state, which lay at +65 meV per Fe in the rougher runs, has relaxed into a structure that differs from the ground state's by a strain of up to 3.0%. A start with parallel spins that is relaxed from there reaches no clearly lower form."]}}